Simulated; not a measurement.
{"formula": "Cu3Ag", "space_group": "P-1", "property": "Bader charges", "method": {"name": "r²SCAN, with Bader's analysis of the density", "program": "our DFT code", "known_error": "In our tests on over 100 crystals, our DFT code's and VASP's mean charges of an element differed by 0.01 e in the median, and by about 0.3 e at most, in perchlorates, where our DFT code's match a calculation with all the electrons."}, "notes": ["A Bader charge is not an oxidation state: in a salt it's usually smaller, and in an alloy it also counts how the atoms share the space.", "Our own script averages the atoms' charges, and gives any maximum of the density on a bond between two like atoms of a non-metal or metalloid to those atoms.", "Electrons between the atoms, as in an electride, count as an atom's unless the density has a maximum there."], "caution": "The crystal's structure or ground state is in some doubt; see the notes after the results.", "values": {"mean_charges_e": {"Cu": 0.04, "Ag": -0.13}, "mean_basin_volumes_Å3": {"Cu": 12.0, "Ag": 15.7}}, "structure": {"cell": {"a": 4.501, "b": 4.593, "c": 5.367, "alpha": 72.51, "beta": 89.7, "gamma": 78.92}, "sites": [["Cu", "2i", 0.1169, 0.2535, 0.2052], ["Cu", "2i", 0.1323, 0.261, 0.6676], ["Cu", "2i", 0.3705, 0.7617, 0.5582], ["Ag", "2i", 0.3582, 0.7543, 0.067]], "relaxed_in": "r²SCAN", "starting_structure": "a calculated one from the Open Quantum Materials Database"}, "ground_state": {"method": "r²SCAN", "program": "our DFT code", "energy_above_hull_meV_per_atom": 93, "magnetic_order": "none"}, "notes_on_the_results": {"notes": ["The remaining notes are on the crystal's structure and ground state.", "Another structure of this formula, one from OQMD in space group P4/nmm, lies 35 meV per atom below the crystal."]}, "run_times": {"this_property": ["Our DFT code, r²SCAN single point with Bader charges (8 atoms, 924 k-points): 28 s on 16 vCPUs (Intel Xeon)."]}}